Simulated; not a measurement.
{"formula": "La2RuIr3P4", "space_group": "P-4m2", "property": "relaxed structure and formation energy", "method": {"name": "r²SCAN", "program": "dft", "known_error": "On compounds other than oxides and halides in our tests, it missed measured formation enthalpies by 0.06 eV per atom and volumes by 1.6% on average. Its competing phases and elements may have used any of our builds. Put on one zero, their energies agreed within 0.13 meV per atom in nine of ten, but about one magnetic run in fifty ended in another state."}, "notes": ["A learned potential took the relaxation's first steps, and DFT finished it. No distortion of lower symmetry was looked for, except any that an order of spins or orbitals brings, so the crystal may be unstable against one.", "The values with spin–orbit coupling rest on a further run, with no atom moved. All the others leave it out.", "The hull is built from a list of measured and predicted phases of these elements, in the same method. Most of those were relaxed by a learned potential and then loosely by DFT, which in a few left the potential's cell as it was.", "In our tests the cohesive energies of 22 transition metals missed by 0.4 eV per atom on average, and a compound carries its elements' errors in proportion.", "The states at the Fermi level are averaged over about 0.1 eV.", "A label such as Ir1 counts that element's sites, in the structure's order.", "Our list of phases has no other structure of this formula, so none was compared."], "structure": {"cell": {"a": 4.215, "c": 9.563}, "sites": [["La", "2g", 0, 0.5, 0.2603], ["Ru", "1a", 0, 0, 0], ["Ir", "1b", 0.5, 0.5, 0], ["Ir", "2g", 0, 0.5, 0.6111], ["P", "1c", 0.5, 0.5, 0.5], ["P", "1d", 0, 0, 0.5], ["P", "2g", 0, 0.5, 0.8692]], "relaxed_in": "r²SCAN", "before_relaxation": {"source": "a calculated one from the Alexandria database", "space_group": "P-4m2", "cell": {"a": 4.233, "c": 9.578}, "sites": [["La", "2g", 0, 0.5, 0.2606], ["Ru", "1a", 0, 0, 0], ["Ir", "1b", 0.5, 0.5, 0], ["Ir", "2g", 0, 0.5, 0.6121], ["P", "1c", 0.5, 0.5, 0.5], ["P", "1d", 0, 0, 0.5], ["P", "2g", 0, 0.5, 0.8682]]}}, "values": {"formation_energy_eV_per_atom": -1.158, "energy_above_hull_meV_per_atom": 0, "cohesive_energy_eV_per_atom": 6.07, "band_gap_eV": 0.0, "states_at_fermi_level_per_eV_per_atom": 0.39, "unenhanced_sommerfeld_coefficient_mJ_per_K2_per_mol_of_atoms": 0.92, "density_g_per_cm3": 10.55, "volume_Å3_per_atom": 16.99, "magnetic_order": "none", "formation_energy_with_spin_orbit_eV_per_atom": -1.152, "band_gap_with_spin_orbit_eV": 0.0, "states_at_fermi_level_with_spin_orbit_per_eV_per_atom": 0.37, "dimensions_of_bonding": 3, "is_polar": false, "nearest_neighbours_Å": {"Ir–P": 2.36, "Ru–P": 2.45, "La–P": 3.11}, "neighbours": {"La": "8 P (4 at 3.11 and 4 at 3.23 Å), 7 Ir (4 at 3.22, 2 at 3.26 and 1 at 3.35 Å) and 2 Ru at 3.26 Å [1 more P at 3.74 Å]", "Ru": "4 P at 2.45 Å, 4 Ir at 2.98 Å and 4 La at 3.26 Å [RuP₄ tetrahedron, angles 105 to 119°]", "Ir1": "4 P at 2.45 Å, 4 Ru at 2.98 Å and 4 La at 3.26 Å [IrP₄ tetrahedron, angles 105 to 119°]", "Ir2": "5 P (4 at 2.36 and 1 at 2.47 Å) and 5 La (4 at 3.22 and 1 at 3.35 Å) [distorted IrP₅ square pyramid]", "P1 and P2": "4 Ir at 2.36 Å and 4 La at 3.11 Å", "P3": "2 Ru at 2.45 Å, 3 Ir (2 at 2.45 and 1 at 2.47 Å) and 4 La at 3.23 Å"}, "shortest_distances_of_other_pairs_Å": {"Ir–Ir": 3.66}, "lowest_mixture_of_other_formulas": [{"formula": "LaIr2P2", "space_group": "C2", "share_of_atoms": 0.75, "formation_energy_eV_per_atom": -1.153, "structure_is_from": "our own calculations"}, {"formula": "LaRu2P2", "space_group": "I4/mmm", "share_of_atoms": 0.25, "formation_energy_eV_per_atom": -1.155, "structure_is_from": "the Materials Project"}], "energy_above_that_mixture_meV_per_atom": -5}, "notes_on_the_results": {"notes": ["Through its 8 P, La shares faces with 4 La and 5 Ir, edges with 4 La, 2 Ru and 2 Ir, and corners with 4 La, 4 Ru and 8 Ir. Through its 4 P, Ru shares edges with 4 La and 4 Ir, and corners with 8 La, 4 Ru (Ru–P–Ru 119°) and 4 Ir. Through its 4 P, Ir1 shares edges with 4 La and 4 Ru, and corners with 8 La and 8 Ir (Ir–P–Ir 119 to 121°). Through its 5 P, Ir2 shares faces with 5 La, edges with 4 Ir, and corners with 4 La, 2 Ru and 6 Ir (Ir–P–Ir 121 to 127°).", "The formation energy is relative to double hcp La, hcp Ru, fcc Ir and black P (measured enthalpies usually start from red P or else from white P, which lies higher).", "The relaxed crystal is itself among the listed phases, one from Alexandria.", "No lower state came from starting with parallel or opposed spins."]}, "run_times": {"relaxation_and_ground_state": ["The learned potential PET-MAD, first guess at the structure, which DFT may not use (10 atoms): 11 s on 4 vCPUs (AMD EPYC).", "r²SCAN single point, 10 runs: from 9 s (10 atoms, 64 k-points, spin-polarised) to 43 s (20 atoms, 98 k-points, spin-polarised, light settings) on 4 vCPUs (AMD EPYC), summing to 3.4 min.", "r²SCAN single point (20 atoms, 128 k-points, spin-polarised, light settings): 21 s on 16 vCPUs (AMD EPYC).", "r²SCAN relaxation, 2 runs (10 atoms): 15 s (256 k-points, 6 steps) and 15 s (576 k-points, 5 steps) on 16 vCPUs (AMD EPYC).", "r²SCAN single point with band energies (10 atoms, 256 k-points, bands at 144 k-points): 12 s on 16 vCPUs (AMD EPYC).", "r²SCAN single point with density of states (10 atoms, 147 k-points, 1,176-point k-mesh for the density of states): 18 s on 4 vCPUs (AMD EPYC).", "r²SCAN+SOC single point with density of states (10 atoms, 147 k-points, 1,176-point k-mesh for the density of states): 34 s on 16 vCPUs (AMD EPYC).", "Together these used 41 vCPU-minutes."]}}